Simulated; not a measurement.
{"conductor": "Mo (bcc)", "grain_boundary": "asymmetric 61.9° boundary (1 -5 5)/(-7 -1 1) (Σ17)", "guest": "C", "series": ["C at the asymmetric 61.9° boundary (1 -5 5)/(-7 -1 1) (Σ17) of Mo (bcc)", "1.41 guests per nm² at the asymmetric 61.9° boundary (1 -5 5)/(-7 -1 1) (Σ17) of Mo (bcc)"], "method_of_the_energies": "Plane-wave PAW DFT in our DFT code, at 0 K, without vibrations or spin–orbit coupling. The periodic cell has 278 atoms, and two boundaries about 15 Å apart, which an inversion makes alike. r²SCAN relaxed its atoms (to 0.015 eV/Å, on a coarser mesh, and without the program's test for saddles) and its third vector. The energies are single points on a mesh of 14 k-points in the whole zone, in a single layer along the normal, with a Gaussian smearing of 0.15 eV extrapolated to none, and with the search for lower electronic states on. Those in PBEsol and RPBE are on r²SCAN's structures, scaled evenly to each method's own bulk volume. The plane waves fade out smoothly around 540 eV in r²SCAN, 510 eV in PBEsol and 510 eV in RPBE. The segregation energy is the mean cost of moving a guest to the boundary from the perfect crystal, so a negative one favours the boundary. In the perfect crystal the guest has the lowest of 2 forms that r²SCAN relaxed, in holes that a learned potential proposed or in an atom's place. That cell is fixed, and has 144 sites and 64 k-points. Any of the host's atoms that are gained or lost count at the bulk's energy. The clean boundary has the same cutoffs and k-points.", "method_of_the_resistance": "Landauer transmission at zero bias between two semi-infinite perfect crystals, from plane-wave PAW DFT in our DFT code, in r²SCAN, PBEsol and LAK (the meta-GGA of Lebeda, Aschebrock and Kümmel), all on one structure. The junction's potential comes from a slab of 412 atoms, with about 15 Å or more of each crystal, k-points that span 38 Å or more, a Gaussian smearing of 0.1 eV and no search for lower electronic states. Each crystal's potential comes from a bulk run of its own. The plane waves fade out smoothly around 540 eV in r²SCAN, 510 eV in PBEsol and 570 eV in LAK. The conductance per area, G, is averaged over the electrons' energies at 300 K, with the atoms at rest, and is summed over 38 inequivalent k-points in r²SCAN, on a fixed mesh of 12×6. With G₁ and G₂ the perfect crystals' ballistic conductances, the specific resistance is 1/G − (1/G₁ + 1/G₂)/2, a formula that takes the arriving electrons' directions to be randomised. 1 fΩ m² is 10⁻¹⁵ Ω m². The junction is one boundary of the periodic cell, cut midway to the next on each side, and not relaxed again. The program's second, refined self-consistent run was left out.", "structure_found_by": "The clean boundary is the lowest that r²SCAN relaxed after a search on learned potentials. Each of its repeats was given 2 guests. 2 independent searches, and one more from their best, made 4,489 trials on the learned NEP89 and PET-MAD-XS, many with annealing, that varied the guests' places and the host's atoms. The learned PET-MAD ranked the best, and another learned potential annealed the lowest again. r²SCAN relaxed 8 candidates, and this is the lowest that ended soundly, as the relaxation's mesh ranked them. No larger repeat was tried, and the search kept the boundary to a layer about 10 Å thick. The host could rebuild, so the added resistance includes any change of the host's own form, and the segregation energy any gain that the clean boundary's search had missed.", "tests": "For three lone O and C atoms at such boundaries in Ru and Cu, finer meshes at the boundary changed the segregation energy by at most 0.025 eV (2.5%). A finer sum over k-points, with 15 Å of each crystal in place of 11, changed the added resistance by at most 3% of itself. Thicker grains weren't tested with a guest. Without one, grains about 1.7 times as thick changed the resistance by 7% in MoSi2, by 4% in Cu and by under 2% in seven other conductors. On 15 ordered grain boundaries in 11 conductors, 25 Å of each crystal in the slab changed the resistance by at most 0.5%. As a second code, SIESTA with TBtrans repeated 21 of our smaller general boundaries and faults in PBEsol, on the same structures and by the same formula. Of those, 9 had guests, and all were drawn at random. Our DFT code's whole resistance differed from SIESTA's by a median 0.9%, and by at most 19%.", "lab_check": "We found no usable measurement of what a known amount of an impurity adds to a boundary's resistance. On elemental metals' clean boundaries this method missed its lab check, as in earlier studies, since real polycrystals resisted up to several times as much. These energies haven't been compared with measurements.", "geometry": {"chosen": "At random, from the boundaries with unlike planes on the two sides that fit a small periodic cell, are turned by over 15° and lie over 10° from a symmetric one, leaving out those near Σ3 to Σ11. It stands for a general boundary, but isn't a draw from a real film's.", "lower grain": {"plane": "(1 -5 5)", "along_x": "[0 -1 -1]"}, "upper grain": {"plane": "(-7 -1 1)", "along_x": "[0 -1 -1]"}, "disorientation_deg": 61.9, "that_smallest_equivalent_rotation's_axis_from_the_boundary's_normal_deg": 37, "sigma": 17, "largest_strain_of_either_grain_in_the_plane_percent": 0.0, "r²SCAN_lattice_constants_A": [3.151, 3.151, 3.151]}, "guests_per_nm2": 1.41, "segregation_energy_eV": {"r²SCAN": -2.41, "PBEsol": -2.44, "RPBE": -2.21}, "resistance": {"r²SCAN": {"specific_resistance_fOhm_m2": 1.06, "conductance_per_fOhm_m2": 0.5275, "perfect_crystal's_ballistic_conductance_per_fOhm_m2": {"lower grain": 1.17, "upper grain": 1.24}, "percent_of_channels_reflected": {"lower grain": 54.9, "upper grain": 57.4}, "percent_that_must_reflect_for_want_of_a_channel_at_the_same_wavevector_of_this_cell": {"lower grain": 4.0, "upper grain": 9.0}, "change_in_the_resistance_on_every_other_k_point_percent": 1.0}, "PBEsol": {"specific_resistance_fOhm_m2": 1.01, "conductance_per_fOhm_m2": 0.551, "perfect_crystal's_ballistic_conductance_per_fOhm_m2": {"lower grain": 1.21, "upper grain": 1.28}, "percent_of_channels_reflected": {"lower grain": 54.6, "upper grain": 56.8}, "percent_that_must_reflect_for_want_of_a_channel_at_the_same_wavevector_of_this_cell": {"lower grain": 4.0, "upper grain": 9.0}, "change_in_the_resistance_on_every_other_k_point_percent": 1.2}, "LAK": {"specific_resistance_fOhm_m2": 1.14, "conductance_per_fOhm_m2": 0.5012, "perfect_crystal's_ballistic_conductance_per_fOhm_m2": {"lower grain": 1.13, "upper grain": 1.2}, "percent_of_channels_reflected": {"lower grain": 55.7, "upper grain": 58.2}, "percent_that_must_reflect_for_want_of_a_channel_at_the_same_wavevector_of_this_cell": {"lower grain": 4.0, "upper grain": 10.0}, "change_in_the_resistance_on_every_other_k_point_percent": 1.7}}, "its_range_across_methods_as_percent_of_their_mean": 11.7, "resistivity_that_one_such_boundary_across_a_line_every_10_nm_would_add_uOhm_cm": {"r²SCAN": 10.6, "PBEsol": 10.1, "LAK": 11.4}, "the_clean_boundary": {"r²SCAN_energy_J_m2": 1.98, "specific_resistance_fOhm_m2": {"r²SCAN": 0.952, "PBEsol": 0.899, "LAK": 1.02}}, "added_resistance": {"fOhm_m2": {"r²SCAN": 0.112, "PBEsol": 0.112, "LAK": 0.111}, "as_percent_of_the_clean": {"r²SCAN": 11.8, "PBEsol": 12.5, "LAK": 10.8}, "agreement": "Every method has the resistance rise.", "fOhm_m2_on_every_other_k_point": {"r²SCAN": 0.122, "PBEsol": 0.126, "LAK": 0.116}}, "the_boundary": {"about": "In r²SCAN, against the perfect crystal with as many atoms. An atom is disturbed if its dozen or so nearest neighbours lie, as a root mean square, over 0.27 Å from their places on either side. Those counts, the distances and the holes are of the host's atoms alone. A guest's neighbours reach to 1.25 times its shortest bond to another element, allowing for the atoms' sizes.", "guests": [{"height_over_the_boundary's_plane_A": 0.4, "neighbours_A": [["Mo", 2.08], ["Mo", 2.13], ["Mo", 2.14], ["Mo", 2.18], ["Mo", 2.24], ["Mo", 2.24]], "Voronoi_volume_A3": 10.6, "Bader_charge_e": -1.57}, {"height_over_the_boundary's_plane_A": 0.4, "neighbours_A": [["Mo", 2.08], ["Mo", 2.13], ["Mo", 2.14], ["Mo", 2.18], ["Mo", 2.24], ["Mo", 2.24]], "Voronoi_volume_A3": 10.6, "Bader_charge_e": -1.57}], "the_guest_in_the_bulk": {"sort": "an added atom", "neighbours_A": [["Mo", 1.95], ["Mo", 1.95], ["Mo", 2.18], ["Mo", 2.18], ["Mo", 2.18], ["Mo", 2.18]], "Voronoi_volume_A3": 9.2, "Bader_charge_e": -1.56}, "with_the_guests": {"repeat's_area_A2": 141.8, "excess_volume_A3_per_A2": 0.26, "disturbed_atoms_per_nm2": 29.6, "thickness_of_their_layer_A": 5.2, "change_in_pairs_within_3.8_A_per_nm2": {"Mo–Mo": -5.6}, "shortest_distances_A": {"Mo–Mo": {"here": 2.39, "in_the_bulk": 2.73}}, "roomiest_hole's_distance_to_its_atoms_A": {"here": 2.18, "in_the_bulk": 1.76}}, "clean": {"repeat's_area_A2": 141.8, "excess_volume_A3_per_A2": 0.24, "disturbed_atoms_per_nm2": 29.6, "thickness_of_their_layer_A": 5.2, "change_in_pairs_within_3.8_A_per_nm2": {"Mo–Mo": -5.6}, "shortest_distances_A": {"Mo–Mo": {"here": 2.39, "in_the_bulk": 2.73}}, "roomiest_hole's_distance_to_its_atoms_A": {"here": 2.19, "in_the_bulk": 1.76}}}, "structure": {"repeat_in_the_plane_A": [[8.9117, 0.0, 0.0], [2.2279, 15.9106, 0.0]], "lower_crystal": {"fills_the_heights_below_A": -0.11, "vectors_A": [[-4.4558, 0.0, 0.0], [-2.2279, -15.9106, 0.0], [2.2279, 1.5599, 0.2206]], "atoms_A": [["Mo", 7.798, 7.955, 0.0]]}, "atoms_between_A": [["Mo", 7.798, 7.955, 0.0], ["Mo", 3.342, 7.955, 0.0], ["Mo", 5.57, 9.512, 0.223], ["Mo", 10.026, 9.512, 0.223], ["Mo", 3.342, 11.067, 0.445], ["Mo", 7.798, 11.067, 0.445], ["Mo", 5.569, 12.627, 0.679], ["Mo", 10.025, 12.627, 0.679], ["Mo", 7.797, 14.188, 0.889], ["Mo", 3.341, 14.188, 0.889], ["Mo", 10.025, 15.753, 1.094], ["Mo", 5.569, 15.753, 1.094], ["Mo", 1.115, 1.416, 1.303], ["Mo", 5.57, 1.416, 1.303], ["Mo", 7.798, 2.984, 1.526], ["Mo", 3.342, 2.984, 1.526], ["Mo", 5.569, 4.547, 1.768], ["Mo", 1.113, 4.547, 1.768], ["Mo", 7.797, 6.093, 2.005], ["Mo", 3.342, 6.093, 2.005], ["Mo", 5.569, 7.642, 2.228], ["Mo", 1.113, 7.642, 2.228], ["Mo", 7.798, 9.2, 2.431], ["Mo", 3.342, 9.2, 2.431], ["Mo", 5.57, 10.759, 2.654], ["Mo", 10.026, 10.759, 2.654], ["Mo", 3.341, 12.315, 2.89], ["Mo", 7.797, 12.315, 2.89], ["Mo", 10.025, 13.869, 3.095], ["Mo", 5.569, 13.869, 3.095], ["Mo", 3.342, 15.436, 3.283], ["Mo", 7.797, 15.436, 3.283], ["Mo", 7.798, 1.108, 3.473], ["Mo", 3.342, 1.108, 3.473], ["Mo", 5.569, 2.687, 3.704], ["Mo", 1.113, 2.687, 3.704], ["Mo", 3.342, 4.245, 3.981], ["Mo", 7.797, 4.245, 3.981], ["Mo", 5.57, 5.787, 4.261], ["Mo", 1.114, 5.787, 4.261], ["Mo", 7.797, 7.304, 4.438], ["Mo", 3.342, 7.304, 4.438], ["Mo", 10.025, 8.881, 4.631], ["Mo", 5.569, 8.881, 4.631], ["Mo", 3.341, 10.473, 4.834], ["Mo", 7.797, 10.473, 4.834], ["Mo", 5.57, 12.019, 5.121], ["Mo", 10.025, 12.019, 5.121], ["Mo", 3.342, 13.571, 5.345], ["Mo", 7.798, 13.571, 5.345], ["Mo", 5.57, 15.124, 5.477], ["Mo", 10.025, 15.124, 5.477], ["Mo", 5.57, 0.785, 5.604], ["Mo", 1.114, 0.785, 5.604], ["Mo", 3.341, 2.385, 5.846], ["Mo", 7.797, 2.385, 5.846], ["Mo", 1.113, 3.972, 6.184], ["Mo", 5.569, 3.972, 6.184], ["Mo", 7.798, 5.442, 6.595], ["Mo", 3.342, 5.442, 6.595], ["Mo", 7.797, 8.491, 6.644], ["Mo", 3.341, 8.491, 6.644], ["Mo", 10.024, 10.102, 7.022], ["Mo", 5.568, 10.102, 7.022], ["Mo", 1.114, 6.974, 7.041], ["Mo", 5.57, 6.974, 7.041], ["Mo", 7.796, 11.734, 7.344], ["Mo", 3.34, 11.734, 7.344], ["Mo", 10.024, 13.339, 7.617], ["Mo", 5.568, 13.339, 7.617], ["Mo", 3.341, 14.943, 7.729], ["Mo", 7.797, 14.943, 7.729], ["Mo", 3.341, 0.565, 7.74], ["Mo", 7.797, 0.565, 7.74], ["Mo", 5.568, 1.988, 7.885], ["Mo", 1.113, 1.988, 7.885], ["Mo", 3.341, 3.42, 8.395], ["Mo", 7.797, 3.42, 8.395], ["Mo", 3.34, 9.379, 8.867], ["Mo", 7.796, 9.379, 8.867], ["Mo", 5.571, 4.737, 8.963], ["Mo", 1.115, 4.737, 8.963], ["C", 5.567, 6.812, 9.163], ["C", 1.111, 6.812, 9.163], ["Mo", 5.569, 11.284, 9.312], ["Mo", 10.024, 11.284, 9.312], ["Mo", 3.339, 6.68, 9.338], ["Mo", 7.795, 6.68, 9.338], ["Mo", 7.796, 13.304, 9.677], ["Mo", 3.34, 13.304, 9.677], ["Mo", 10.023, 15.427, 9.99], ["Mo", 5.567, 15.427, 9.99], ["Mo", 5.567, 8.703, 10.162], ["Mo", 10.023, 8.703, 10.162], ["Mo", 1.109, 1.973, 10.381], ["Mo", 5.565, 1.973, 10.381], ["Mo", 7.795, 10.947, 10.809], ["Mo", 3.339, 10.947, 10.809], ["Mo", 7.795, 4.199, 10.855], ["Mo", 3.339, 4.199, 10.855], ["Mo", 5.567, 13.112, 11.171], ["Mo", 10.023, 13.112, 11.171], ["Mo", 1.109, 6.28, 11.281], ["Mo", 5.565, 6.28, 11.281], ["Mo", 7.795, 15.311, 11.462], ["Mo", 3.34, 15.311, 11.462], ["Mo", 3.338, 8.424, 11.773], ["Mo", 7.794, 8.424, 11.773], ["Mo", 3.339, 1.603, 11.817], ["Mo", 7.795, 1.603, 11.817], ["Mo", 5.566, 3.804, 12.29], ["Mo", 1.11, 3.804, 12.29], ["Mo", 5.566, 10.622, 12.306], ["Mo", 10.022, 10.622, 12.306], ["Mo", 3.337, 12.817, 12.731], ["Mo", 7.793, 12.817, 12.731], ["Mo", 7.792, 5.987, 12.774], ["Mo", 3.336, 5.987, 12.774], ["Mo", 10.02, 15.019, 13.066], ["Mo", 5.565, 15.019, 13.066], ["Mo", 10.02, 8.154, 13.283], ["Mo", 5.564, 8.154, 13.283], ["Mo", 1.109, 1.289, 13.419], ["Mo", 5.565, 1.289, 13.419], ["Mo", 7.792, 10.312, 13.808], ["Mo", 3.336, 10.312, 13.808], ["Mo", 7.792, 3.476, 13.857], ["Mo", 3.336, 3.476, 13.857], ["Mo", 5.565, 12.505, 14.229], ["Mo", 10.021, 12.505, 14.229], ["Mo", 5.564, 5.659, 14.354], ["Mo", 1.108, 5.659, 14.354], ["Mo", 7.792, 14.714, 14.574], ["Mo", 3.336, 14.714, 14.574], ["Mo", 3.336, 7.832, 14.868], ["Mo", 7.792, 7.832, 14.868], ["Mo", 3.337, 0.998, 14.934], ["Mo", 7.792, 0.998, 14.934], ["Mo", 5.564, 10.006, 15.358], ["Mo", 10.02, 10.006, 15.358]], "upper_crystal": {"fills_the_heights_above_A": 15.369, "vectors_A": [[-4.4558, 0.0, 0.0], [2.228, -15.9106, 0.0], [0.0, -6.8634, 0.2206]], "atoms_A": [["Mo", 10.02, 3.162, 15.479]]}}, "run_times": ["search for the boundary's low forms, on the learned potentials NEP89, PET-MAD-XS and PET-MAD, 3 runs: 4,504 to 4,585 s each on 32 vCPUs (AMD EPYC).", "anneals by molecular dynamics, and relaxations with a learned potential, and not DFT (282 atoms): 404 s on one shared H100.", "r²SCAN relaxation of a form of the boundary, in our DFT code, 8 runs (278 to 282 atoms): 21 to 27 s each on one H100.", "r²SCAN single points of the grains' perfect crystals, in our DFT code (1 atoms): 9 s on one H200.", "r²SCAN relaxation of the clean boundary, in our DFT code (274 atoms): 12 s on one H200.", "relaxations of the guest in the perfect crystal's holes, on the learned potential PET-MAD (145 atoms): 44 s on 32 vCPUs (AMD EPYC).", "r²SCAN relaxation of the guest in the perfect crystal, in our DFT code, 2 runs (144 to 145 atoms): 14 to 24 s each on one H200.", "r²SCAN single point of the perfect supercell, in our DFT code, 2 runs (144 atoms): 8 to 79 s each on one H200.", "r²SCAN single point of the guest in the perfect crystal, in our DFT code (145 atoms): 89 s on one H200.", "PBEsol relaxation of the bulk, in our DFT code (1 atoms): 7 s on 16 vCPUs (AMD EPYC).", "PBEsol single point of the guest in the perfect crystal, in our DFT code (145 atoms): 55 s on one H200.", "PBEsol single point of the perfect supercell, in our DFT code (144 atoms): 38 s on one H200.", "RPBE relaxation of the bulk, in our DFT code (1 atoms): 9 s on 16 vCPUs (AMD EPYC).", "RPBE single point of the guest in the perfect crystal, in our DFT code (145 atoms): 60 s on one H100.", "RPBE single point of the perfect supercell, in our DFT code (144 atoms): 38 s on one H200.", "r²SCAN single point of the bicrystal with its guests, in our DFT code (278 atoms): 208 s on one H100.", "r²SCAN single points of the grains' perfect crystals, in our DFT code (1 atoms): 15 s on one H100.", "PBEsol single point of the bicrystal with its guests, in our DFT code (278 atoms): 87 s on one H100.", "PBEsol single points of the grains' perfect crystals, in our DFT code (1 atoms): 26 s on one H200.", "RPBE single point of the bicrystal with its guests, in our DFT code (278 atoms): 88 s on one H100.", "RPBE single points of the grains' perfect crystals, in our DFT code (1 atoms): 10 s on one H200.", "r²SCAN single point of the bicrystal, in our DFT code (274 atoms): 152 s on one H200.", "PBEsol single point of the bicrystal, in our DFT code (274 atoms): 77 s on one H200.", "RPBE single point of the bicrystal, in our DFT code (274 atoms): 82 s on one H200.", "r²SCAN transmission in our DFT code (412 atoms): 889 s on one H100.", "PBEsol transmission in our DFT code (412 atoms): 797 s on one H100.", "LAK transmission in our DFT code (412 atoms): 1,028 s on one H100.", "r²SCAN transmission in our DFT code (410 atoms): 498 s on one H200.", "PBEsol transmission in our DFT code (410 atoms): 430 s on one H200.", "LAK transmission in our DFT code (410 atoms): 513 s on one H200.", "r²SCAN relaxation of the boundary with its guests taken out again, in our DFT code (274 atoms): 381 s on 32 vCPUs (AMD EPYC)."]}